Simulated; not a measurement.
{"formula": "Fe3Pd6Al", "space_group": "P2_1/m", "property": "Bader charges", "method": {"name": "r²SCAN, with Bader's analysis of the density", "program": "our DFT code", "known_error": "In our tests on over 100 crystals, our DFT code's and VASP's mean charges of an element differed by 0.01 e in the median, and by about 0.3 e at most, in perchlorates, where our DFT code's match a calculation with all the electrons."}, "notes": ["Sites are numbered by element in the order of the structure's list, and are given only where an element's atoms differ by 0.05 e or more.", "A Bader charge is not an oxidation state: in a salt it's usually smaller, and in an alloy it also counts how the atoms share the space.", "Our own script averages the atoms' charges, and gives any maximum of the density on a bond between two like atoms of a non-metal or metalloid to those atoms.", "Electrons between the atoms, as in an electride, count as an atom's unless the density has a maximum there.", "The remaining notes are on the crystal's structure and ground state.", "r²SCAN puts the magnetic metals Cr, Fe and Co too low in energy beside many of their compounds, so one that has been made can seem unstable, most of all where that element is among its competing phases.", "r²SCAN can give a metal moments that are too large, or that the real one lacks, and can choose the wrong order."], "structure": {"cell": {"a": 8.364, "b": 3.884, "c": 8.721, "beta": 93.89}, "sites": [["Fe", "2e", 0.0611, 0.25, 0.393], ["Fe", "2e", 0.2493, 0.25, -0.0018], ["Fe", "2e", 0.8412, 0.25, 0.8008], ["Pd", "2e", 0.1267, 0.25, 0.6901], ["Pd", "2e", 0.3634, 0.25, 0.3103], ["Pd", "2e", 0.5562, 0.25, 0.8981], ["Pd", "2e", 0.6615, 0.25, 0.1945], ["Pd", "2e", 0.7445, 0.25, 0.501], ["Pd", "2e", 0.962, 0.25, 0.1002], ["Al", "2e", 0.4347, 0.25, 0.6167]], "relaxed_in": "r²SCAN", "starting_structure": "a calculated one from the Alexandria database"}, "values": {"mean_charges_e": {"Fe": 0.66, "Pd": -0.63, "Al": 1.82}, "charges_of_unlike_sites_e": {"Fe1": 0.68, "Fe2": 0.71, "Fe3": 0.58, "Pd1": -0.58, "Pd2": -0.88, "Pd3": -0.55, "Pd4": -0.47, "Pd5": -0.8, "Pd6": -0.52}, "mean_basin_volumes_Å3": {"Fe": 11.1, "Pd": 16.9, "Al": 6.7}}, "ground_state": {"method": "r²SCAN", "program": "our DFT code", "energy_above_hull_meV_per_atom": 41, "magnetic_order": "ferromagnetic"}, "run_times": {"this_property": ["Our DFT code, r²SCAN single point with Bader charges (20 atoms, 336 k-points, spin-polarised): 4.0 min on 16 vCPUs (Intel Xeon)."]}}